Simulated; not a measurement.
{"fragment": "CH2CHCHCH2", "formula": "C4H6", "face": "Rh(100)", "about": "Part of a network of reactions for the thermal atomic layer deposition of Rh on itself. The slab was cut from the crystal at rev-vdW-DF2's lattice (a = 3.811 Å), and is 7.6 Å thick, with its lowest 60% of atoms held. In rev-vdW-DF2 its surface energy is 14% above that of the lowest face that was tried, (111). In rev-vdW-DF2's tests of this slab with Cl, CO and an adatom, a finer k-mesh than the energies' moved an energy of adsorption by up to 0.01 eV (0.6%), a wider cell (where the site was the same) by 0.007 eV (0.4%), and more held layers by 0.02 eV (1.1%), where the percentages are of those energies' mean size.", "method": "Plane-wave PAW DFT. rev-vdW-DF2 made the structures and vibrations, from starts that learned potentials proposed, and r²SCAN+rVV10, optB88-vdW and RPBE are single points on those structures. optB88-vdW is close kin to rev-vdW-DF2, so their agreement shows little, and RPBE has no dispersion, so it binds large fragments too weakly. A star marks what is adsorbed. Each fragment is alone in its cell on a clean face, where a film that grows is crowded and rough. Energies are electronic, with no zero-point energy unless they say so. The slab is Rh80, with its lowest 48 atoms held, in a cell of 1.16 nm² by 22.5 Å, with a dipole correction. Its k-mesh is 2×2 shifted for structures and 3×3 for energies, which are extrapolated from a Gaussian smearing of 0.2 eV. Each energy had a search for lower electronic states. rev-vdW-DF2's also tested for a magnet, and the other methods have spin only where it found one. Free molecules and solids were relaxed in rev-vdW-DF2 too, in cells and meshes of their own, and each method has one cutoff for them and the slab. Atoms count as bonded within 1.22 times the sum of their covalent radii plus 0.1 Å, and hollows of different stacking aren't told apart. Wavenumbers are with the slab held still, so by the reduced mass the stretch of a bond to one of its atoms is too low, by up to about half where that atom is much the lighter.", "search": "The learned potential PET-MAD relaxed 112 starts, which were made by docking it at random sites. It then tried 64 changes to the lowest. Another learned potential relaxed 144 more starts. DFT relaxed 5 of the proposed structures.", "known_errors": ["Against 9 binding energies of H, O and small molecules on Ru, Rh and Ir, derived from measurements, the mean absolute error was 0.33 eV (29% of the mean size) in rev-vdW-DF2, 0.49 (43%) in r²SCAN+rVV10, 0.33 (29%) in optB88-vdW and 0.29 (25%) in RPBE. In rev-vdW-DF2, all of them were too strong. RPBE's error is mostly that of NH₃ and two alkanes, which it binds too weakly or not at all. In rev-vdW-DF2, 7 differences between them of over 0.2 eV (0.61 on average) were 25% off, and 100% had the right sign. So rev-vdW-DF2 missed our pass mark (0.2 eV and 25%, with differences under 50% off and 85% right in sign). Trends between faces are barely tested. No measured case had a halogen, a precursor or a large ligand, or was on Mo or a compound.", "A random 75 early fragments were searched again, about three times as hard and from another seed. In rev-vdW-DF2 that found a state over 0.1 eV lower (3% of a mean formation energy) in 6 of them, by at most 0.8 eV. The larger ones among them had had about 50 to 65 starts on PET-MAD, where later ones have 112."], "first_starts_that_became_something_else_on_PET-MAD": {"CH2CHCCH2* + H*": 11, "CH2CHCHCH* + H*": 3, "cyclo[CH2CH2CHCH]*": 1}, "adsorption_energy_eV": {"reaction": "CH2CHCHCH2(g) → CH2CHCHCH2*", "rev-vdW-DF2": -2.72, "r²SCAN+rVV10": -3.12, "optB88-vdW": -2.64, "RPBE": -1.38, "range": "1.74 eV, 71% of their mean size (0.48 eV without RPBE)", "signs": "agree"}, "formation_energy_eV": {"reaction": "4 CH4(g) → CH2CHCHCH2* + 5 H2(g)", "rev-vdW-DF2": 2.05, "r²SCAN+rVV10": 2.23, "optB88-vdW": 2.06, "RPBE": 3.68, "range": "1.63 eV, 65% of their mean size (0.18 eV without RPBE)", "signs": "agree"}, "desorption": {"about": "Whole, by detailed balance with an ideal gas, assuming that every collision sticks with no barrier, on 15 sites a nm². It may react sooner. The adsorbate's atoms vibrate harmonically on a rigid slab, with imaginary modes and those under 50 cm⁻¹ raised to that, which understates the entropy of what is loosely bound.", "°C": [200, 300, 400], "rev-vdW-DF2_zero_point_change_on_adsorbing_eV": 0.02, "free_energy_of_adsorption_at_10_Pa_eV": {"rev-vdW-DF2": [-1.38, -1.1, -0.83], "r²SCAN+rVV10": [-1.79, -1.51, -1.24], "optB88-vdW": [-1.3, -1.03, -0.75], "RPBE": [-0.05, 0.23, 0.5]}, "log10_rate_constant_per_s": {"rev-vdW-DF2": [-10.7, -5.7, -2.3], "r²SCAN+rVV10": [-15.0, -9.3, -5.3], "optB88-vdW": [-9.8, -5.0, -1.7], "RPBE": [3.5, 6.0, 7.7], "range": [18.5, 15.3, 13.0], "range_without_RPBE": [5.2, 4.3, 3.6]}}, "in_rev-vdW-DF2": {"bonded": "C to 1 Rh (×4)", "bonds_to_the_slab_Å": {"C1–Rh(s)": [2.11], "C4–Rh(s)": [2.25], "C6–Rh(s)": [2.25], "C8–Rh(s)": [2.11]}, "own_bonds_Å": {"C1–C4": 1.45, "C4–C6": 1.43, "C6–C8": 1.45}, "bader_charge_e": -0.15, "bader_charges_e": {"C1": -0.11, "C4": -0.07, "C6": -0.07, "C8": -0.11}, "work_function_eV": {"clean": 5.37, "with_it": 4.79}, "d_band_centre_of_the_bonded_atoms_when_clean_eV": -1.69, "largest_move_of_a_slab_atom_Å": 0.12, "wavenumbers_cm-1": "78 86 87 290 318 376 448 506 539 634 676 804 865 867 928 945 1021 1023 1137 1198 1342 1395 1414 1428 2955 2960 3017 3027 3038 3043", "poses_and_their_eV_above_it_on_the_structures_mesh": [["C to 1 Rh (×4)", 0.0], ["C to 1 Rh (×4)", 0.17], ["C to 2 Rh (×2); C to 1 Rh (×2)", 0.18]], "structure_Å": "C1 0.00 0.00 2.13; H2 0.34 1.00 2.42; H3 0.62 -0.79 2.56; C4 -1.43 -0.24 2.18; H5 -1.74 -1.25 2.49; C6 -2.44 0.77 2.18; H7 -3.44 0.45 2.49; C8 -2.20 2.20 2.13; H9 -1.20 2.54 2.42; H10 -2.99 2.82 2.57; Rh(s) 0.36 -0.14 0.06; Rh(s) -2.34 -0.14 0.12; Rh(s) -2.34 2.57 0.06"}, "run_times": ["a search for a fragment's poses with the learned potential PET-MAD (90 atoms): 535 s on 16 vCPUs (AMD EPYC).", "relaxations with a learned potential, and not DFT (90 atoms): 13 s on one shared H100.", "rev-vdW-DF2 relaxation of a slab, 6 runs (80 to 90 atoms): 67 to 176 s each on 16 vCPUs (AMD EPYC, Intel Xeon).", "rev-vdW-DF2 single point on a slab, with a search for lower electronic states, 3 runs (80 to 90 atoms): 26 to 531 s each on 16 vCPUs (AMD EPYC).", "r²SCAN+rVV10 single point on a slab, with a search for lower electronic states, 2 runs (80 to 90 atoms): 309 to 591 s each on 16 vCPUs (Intel Xeon).", "optB88-vdW single point on a slab, with a search for lower electronic states, 2 runs (80 to 90 atoms): 98 to 143 s each on 16 vCPUs (Intel Xeon).", "RPBE single point on a slab, with a search for lower electronic states, 2 runs (80 to 90 atoms): 41 to 88 s each on 16 vCPUs (Intel Xeon).", "rev-vdW-DF2 force constants of an adsorbate by finite differences in the DFT code, 2 runs (90 atoms): 475 to 528 s each on 16 vCPUs (AMD EPYC)."]}